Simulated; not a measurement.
{"formula": "SrSnS3", "space_group": "Pnma", "property": "surface energy and band edges", "of": {"face": "(1 0 1)", "termination": "S, with Sr at 0.81 Å beneath it as cut"}, "method": {"name": "r²SCAN on a slab, with HSE06 for the band edges that are marked so", "program": "dft", "known_error": "In our tests on ten faces, ionisation energies were on average 0.4 eV off in HSE06 and 0.8 in r²SCAN, and up to 1.1 and 1.7 too low (MgO), and seven faces' affinities 0.3 and 0.4 eV off on average, and up to 0.9 and 1.2; the surface energy is untested."}, "notes": ["The band edges are the crystal's own, and leave out the face's states in the gap.", "The cut isn't flat, but goes round some atoms.", "The cut breaks 18.8 Sr–S (3.08 to 3.48 Å) bonds per nm², for the two new faces together.", "The slab is bare and stoichiometric. A learned potential (PET-OMat) chose its cut and starting positions, from which r²SCAN relaxed it, with its middle held. A reconstruction may have been missed.", "The values leave out spin–orbit coupling.", "The remaining notes are on the crystal's structure and ground state.", "The gap in r²SCAN is typically 20 to 30% too narrow, by our tests."], "structure": {"cell": {"a": 8.336, "b": 3.888, "c": 14.179}, "sites": [["Sr", "4c", 0.0754, 0.25, 0.1769], ["Sn", "4c", 0.3278, 0.25, 0.9422], ["S", "4c", 0.2039, 0.25, 0.785], ["S", "4c", 0.3472, 0.25, 0.5047], ["S", "4c", 0.4737, 0.25, 0.1043]], "relaxed_in": "r²SCAN", "starting_structure": "a calculated one from the Materials Project", "slab": {"atoms": 60, "thickness_A": 21.6, "surface_cell": {"a": 3.89, "b": 16.45, "gamma": 90.0}}}, "values": {"surface_energy_J_per_m2": 0.47, "ionisation_energy_eV": 5.88, "electron_affinity_eV": 4.76, "ionisation_energy_hse06_eV": 6.2, "electron_affinity_hse06_eV": 4.59, "gap_at_face_eV": 0.86, "filled_surface_states_above_valence_top_eV": 0.26, "tensile_surface_stress_averaged_over_directions_N_per_m": 0.7, "outer_atoms_move_out_from_slab_middle_A": {"S": 0.0}}, "ground_state": {"method": "r²SCAN", "program": "dft", "energy_above_hull_meV_per_atom": 4, "magnetic_order": "none"}, "run_times": {"this_property": ["The learned potential PET-OMat, first guess at the structure, which DFT may not use (20 atoms): 9 s on 4 vCPUs (AMD EPYC).", "The learned potential PET-OMat, screening and relaxations of candidate slabs, 3 runs (at most 128 atoms): from 48 s (1 face) to 9.0 min (14 faces) on 16 vCPUs, summing to 12 min.", "r²SCAN relaxation in a fixed cell, 6 runs (cell with vacuum): from 20 s (20 atoms, 10 k-points, 9 steps) to 60 s (60 atoms, 12 k-points, 5 steps) on 16 vCPUs (AMD EPYC), summing to 3.7 min.", "r²SCAN single point, 7 runs (cell with vacuum): from 14 s (20 atoms, 32 k-points) to 49 s (60 atoms, 16 k-points) on 16 vCPUs (AMD EPYC), summing to 3.8 min.", "r²SCAN single point, 5 runs: from 18 s (20 atoms, 10 k-points, cell with vacuum) to 36 s (20 atoms, 96 k-points) on 4 vCPUs (AMD EPYC), summing to 2.4 min.", "r²SCAN single point with band energies, 3 runs (cell with vacuum): from 53 s (40 atoms, 32 k-points, bands at 26 k-points) to 1.8 min (60 atoms, 16 k-points, bands at 21 k-points) on 16 vCPUs (AMD EPYC), summing to 4.3 min.", "r²SCAN single point with band energies, 2 runs (20 atoms, bands at 1 k-point): 15 s (24 k-points) and 19 s (32 k-points) on 4 vCPUs (AMD EPYC).", "HSE06 single point with band energies (20 atoms, 32 k-points, bands at 4 k-points): 30 s on 32 vCPUs (AMD EPYC).", "HSE06 single point, 3 runs (cell with vacuum): from 3.5 min (20 atoms, 10 k-points) to 21 min (40 atoms, 10 k-points) on 16 vCPUs (AMD EPYC), summing to 34 min.", "Together these used 16 vCPU-hours.", "These runs were for 3 cuts of its faces together."]}}